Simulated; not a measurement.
{"formula": "IrBi2", "space_group": "P2_1/c", "property": "pair of antisites", "of": {"defect": "Bi and Ir on each other's sites", "charge": 0}, "method": {"name": "r²SCAN+rVV10 supercell, relaxed in a fixed cell", "program": "dft", "known_error": "It wasn't checked against measurement; in our tests larger cells changed it by up to 0.52 eV, and may change it by more where the two atoms aren't neighbours or leave their sites."}, "notes": ["Two nearby atoms of unlike elements, from among Bi and Ir, were exchanged in a supercell of 48 atoms that repeats every 10.0 Å, and all atoms were relaxed in the fixed cell.", "An element's sites are numbered in the order in which the structure lists them.", "The values leave out spin–orbit coupling."], "caution": "The crystal's structure or ground state is in some doubt; see the notes after the results.", "values": {"energy_to_exchange_two_nearby_atoms_eV": 3.51}, "structure": {"cell": {"a": 6.91, "b": 6.814, "c": 6.995, "beta": 115.94}, "sites": [["Ir", "4e", 0.228, 0.0014, 0.2105], ["Bi", "4e", 0.1541, 0.6396, 0.325], ["Bi", "4e", 0.3537, 0.1388, 0.622]], "relaxed_in": "r²SCAN+rVV10", "starting_structure": "a calculated one from the Materials Project"}, "ground_state": {"method": "r²SCAN+rVV10", "program": "dft", "energy_above_hull_meV_per_atom": 0, "magnetic_order": "none"}, "notes_on_the_results": {"notes": ["The cheapest pair that stays exchanged is Bi2–Ir (2.76 Å), whose exchange takes 3.51 eV.", "The mean distance to the atoms that were nearest to each site goes from 2.84 to 2.60 Å with Ir on Bi2's site (2 Ir and 2 Bi, which end at 2.54 to 2.71 Å) and from 2.74 to 3.12 Å with Bi on Ir's site (5 Bi and 1 Ir, which end at 2.55 to 3.72 Å). Those atoms are each site's nearest before the swap, and needn't be so afterwards. The distances that shorten by 0.4 Å or more, to under 3.6 Å, are 2 Bi–Ir from 3.94 to 3.16 Å and 1 Bi–Ir from 3.69 to 3.19 Å. In all, 1 Bi and 1 Ir move by 0.9 to 1.1 Å.", "A learned potential (PET-OMat) finds that Bi2–Ir (2.76 Å) goes back, so DFT started that pair from the undistorted crystal. Also relaxed: Bi1–Ir (2.71 Å), 0.58 eV higher; Bi2–Ir (4.54 Å), 1.37 eV higher; Bi2–Ir (4.75 Å), 1.56 eV higher; Bi2–Ir (4.66 Å), 1.67 eV higher; Bi2–Ir (4.42 Å), 1.82 eV higher; Bi1–Ir (4.65 Å), 1.88 eV higher; Bi2–Ir (5.07 Å), 1.89 eV higher; Bi2–Ir (4.95 Å), 1.92 eV higher; Bi1–Ir (4.48 Å), 1.96 eV higher; Bi1–Ir (4.28 Å), 2.08 eV higher; Bi1–Ir (4.76 Å), 2.12 eV higher. Part of that comparison is only on the relaxation's coarser k-points. Bi1–Ir (2.69 Å) and Bi2–Ir (2.77 Å) don't count, since on relaxing one of the two atoms goes back to its own site. But the exchange of Bi1–Ir (2.69 Å) then leaves another defect, with an atom of Ir 3.0 Å from the nearest Ir site. That takes only about 3.0 eV, on the relaxation's k-points and with no further check, so the crystal may disorder more easily than its swap suggests.", "The remaining notes are on the crystal's structure and ground state.", "The ground state's bands, in r²SCAN+rVV10, touch or overlap only slightly, and that functional can close a real gap.", "Spin–orbit coupling takes the ground state's density of states at the Fermi level from 0.07 to 0.05 per eV per atom."]}, "run_times": {"this_property": ["The learned potential PET-OMat, relaxations of a supercell with an antisite pair, 2 runs (48 atoms): 29 s (4 defect positions) and 40 s (10 defect positions) on 16 vCPUs (AMD EPYC).", "r²SCAN+rVV10 relaxation in a fixed cell, 16 runs (48 atoms, 18 k-points): from 1.8 min (6 steps) to 6.3 min (14 steps) on 16 vCPUs (Intel Xeon), summing to 48 min.", "r²SCAN+rVV10 single point, 31 runs: from 38 s (12 atoms, 588 k-points) to 7.3 min (48 atoms, 147 k-points) on 16 vCPUs (Intel Xeon), summing to 1.7 h.", "r²SCAN+rVV10 single point (12 atoms, 72 k-points): 32 s on 4 vCPUs (Intel Xeon).", "Together these used 40 vCPU-hours.", "Its runs, timed or not, include those on the perfect crystal."]}}